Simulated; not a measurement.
{"formula": "(C4H6O4)(CH4N2S)2", "space_group": "P-1", "property": "orbital make-up of the electronic states", "method": {"name": "r²SCAN+rVV10, with Löwdin's projections of the states", "program": "our DFT code", "known_error": "In our tests on 61 crystals, our DFT code and VASP agreed within 0.05 eV on a centre and 1 point on a share nine times in ten, but another choice of orbitals often changes a share by 10 to 60% of itself, and typically moves a centre by 0.1 eV, or by 0.3 for an early metal's d and 0.7 for a metal's p."}, "notes": ["Our DFT code projects the states on free atoms' orbitals, made orthogonal by Löwdin's method, and our own script averages over energy, so counts and shares are approximate.", "A shell's centre is the mean energy of the middle 80% of its filled states, over all its element's atoms, and its marks are the means around their 10% and 90% points. Its count includes its share of the bonds, so a formally empty shell has one too.", "Energies are from the valence-band top, and states are counted down to −12 eV. A shell may have gaps between its marks, so its centre is a mean and needn't be a level. Weight in a distant band can pull a mark far out, and the centre too.", "The shares of the highest filled and the lowest empty state are means over any states that are degenerate with them. Those within 0.3 eV can differ, since a flatter band nearby can outweigh that state.", "The rest of the states lies in shells that aren't named, such as most elements' outer s, or in no orbital, as between the atoms.", "The remaining notes are on the crystal's structure and ground state.", "In a crystal of molecules, the gap in r²SCAN+rVV10 was typically 35 to 45% narrower than by G₀W₀ in our tests."], "caution": "Some of these results are doubtful; see the notes after them.", "structure": {"cell": {"a": 5.942, "b": 7.294, "c": 8.393, "alpha": 99.75, "beta": 109.25, "gamma": 113.06}, "sites": [["C", "2i", 0.0252, 0.0967, 0.2968], ["C", "2i", 0.0689, 0.4108, 0.7729], ["C", "2i", 0.4175, 0.007, 0.9115], ["H", "2i", 0.0712, 0.2365, 0.3998], ["H", "2i", 0.0673, 0.7284, 0.0635], ["H", "2i", 0.0686, 0.0458, 0.6732], ["H", "2i", 0.2069, 0.1129, 0.2827], ["H", "2i", 0.2118, 0.613, 0.4613], ["H", "2i", 0.2866, 0.4024, 1.0156], ["H", "2i", 0.3434, 0.7256, 0.3219], ["O", "2i", 0.1574, 0.9176, 0.8749], ["O", "2i", 0.4816, 0.9082, 0.1777], ["N", "2i", 0.0988, 0.3592, 0.9199], ["N", "2i", 0.1824, 0.6495, 0.347], ["S", "2i", 0.3448, 0.548, 0.7364]], "relaxed_in": "r²SCAN+rVV10", "starting_structure": "a measured one from the Crystallography Open Database"}, "values": {"filled_shells": {"C 2p": {"electrons_per_atom": 2.2, "centre_eV": -6.04, "lower_mark_eV": -9.4, "upper_mark_eV": -3.6}, "H 1s": {"electrons_per_atom": 0.6, "centre_eV": -6.79, "lower_mark_eV": -10.2, "upper_mark_eV": -3.3}, "O 2p": {"electrons_per_atom": 4.3, "centre_eV": -4.73, "lower_mark_eV": -8.4, "upper_mark_eV": -1.9}, "N 2p": {"electrons_per_atom": 4.1, "centre_eV": -5.58, "lower_mark_eV": -9.6, "upper_mark_eV": -1.0}, "S 3p": {"electrons_per_atom": 4.5, "centre_eV": -1.01, "lower_mark_eV": -4.4, "upper_mark_eV": -0.1}}, "shares_within_0.3_eV_of_the_valence_band_top_percent": {"S 3p": 81, "N 2p": 14, "O 2p": 2, "C 2p": 1, "H 1s": 1, "the rest": 2}, "shares_within_0.3_eV_of_the_conduction_band_bottom_percent": {"C 2p": 46, "O 2p": 45, "S 3p": 2, "H 1s": 2, "N 2p": 1, "the rest": 4}, "shares_of_the_highest_filled_state_percent": {"S 3p": 91, "N 2p": 7, "H 1s": 1, "the rest": 1}, "shares_of_the_lowest_empty_state_percent": {"C 2p": 46, "O 2p": 45, "N 2p": 2, "H 1s": 2, "S 3p": 1, "the rest": 5}}, "ground_state": {"method": "r²SCAN+rVV10", "program": "our DFT code", "energy_above_hull_meV_per_atom": 149, "magnetic_order": "none"}, "notes_on_the_results": {"notes": ["What a shell has below the lowest energy that is counted, as in the 2s bands of N, O and F, is left out, so its count can be short. That limit may run through a band here, so the marks and centres of H 1s may depend on it."]}, "run_times": {"this_property": ["Our DFT code, r²SCAN+rVV10 single point with density of states (30 atoms, 80 k-points, 792-point k-mesh for the density of states): 57 s on 16 vCPUs (AMD EPYC)."]}}